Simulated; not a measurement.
{"formula": "Co2PdTa4Se12", "space_group": "C2/m", "property": "vacancy", "of": {"defect": "Ta vacancy", "site": ["Ta", "4i", 0.2543, 0, 0.5942], "charge": 0}, "method": {"name": "r²SCAN+rVV10 supercell, relaxed in a fixed cell", "program": "dft", "known_error": "In 25 pure metals the vacancy's energy was 0.3 eV from the measured one on average and up to 1.1 eV off; no alloy or metallic compound was checked, and of magnetic compounds only two oxides, whose O vacancies were 0.3 and 0.9 eV too high."}, "notes": ["It is in a supercell of 95 atoms that repeats every 10.8 Å.", "In the compound the chemical potential of Ta is at most its element's, and wherever it is lower, the vacancy costs less by as much.", "An element's sites are numbered in the order in which the structure lists them.", "The values leave out spin–orbit coupling."], "caution": "Some of these results are doubtful; see the notes after them.", "values": {"formation_energy_with_its_atom_put_in_its_element_eV": 4.65, "the_same_with_no_atom_moved_eV": 5.16, "element_as": "bcc Ta (space group Im-3m)", "change_of_net_moment_muB": null}, "structure": {"cell": {"a": 13.116, "b": 3.411, "c": 19.249, "beta": 109.3}, "sites": [["Co", "4i", 0.2317, 0, 0.2838], ["Pd", "2a", 0, 0, 0], ["Ta", "4i", 0.2543, 0, 0.5942], ["Ta", "4i", 0.3744, 0, 0.8489], ["Se", "4i", 0.0324, 0, 0.8821], ["Se", "4i", 0.1312, 0, 0.4505], ["Se", "4i", 0.1928, 0, 0.0742], ["Se", "4i", 0.1834, 0, 0.7631], ["Se", "4i", 0.3813, 0, 0.3942], ["Se", "4i", 0.399, 0, 0.719]], "relaxed_in": "r²SCAN+rVV10", "starting_structure": "a calculated one from the Materials Project"}, "ground_state": {"method": "r²SCAN+rVV10", "program": "dft", "energy_above_hull_meV_per_atom": 0, "magnetic_order": "none"}, "notes_on_the_results": {"notes": ["Of the sites that DFT relaxed, the cheapest is Ta1.", "Relaxing moves the nearest atoms: 6 Se by between 0.17 Å inwards and 0.13 Å outwards; 2 Co by 0.06 Å outwards.", "A learned potential (PET-OMat) gave DFT its first guess, and found no other low minimum by pushing the atoms around this vacancy. A further site was relaxed only with that potential, which puts Ta2 higher, though it can misrank them.", "It came out with a moment of 0.9 μB, which isn't settled, since r²SCAN gives false moments to some non-magnetic metals.", "The remaining notes are on the crystal's structure and ground state.", "The ground state's bands, in r²SCAN+rVV10, touch or overlap only slightly, and that functional can close a real gap."]}, "run_times": {"this_property": ["The learned potential PET-OMat, relaxations of a supercell with a vacancy (94 atoms, 2 defect positions): 65 s on 16 vCPUs (Intel Xeon).", "r²SCAN+rVV10 relaxation in a fixed cell, 3 runs (9 k-points): from 61 s (95 atoms, 5 steps) to 9.7 min (94 atoms, spin-polarised, 7 steps) on 16 vCPUs, summing to 14 min.", "r²SCAN+rVV10 single point, 4 runs: from 87 s (19 atoms, 375 k-points) to 16 min (94 atoms, 75 k-points, spin-polarised) on 16 vCPUs, summing to 24 min.", "r²SCAN+rVV10 single point (19 atoms, 45 k-points): 17 s on 4 vCPUs (AMD EPYC 9R45).", "r²SCAN+rVV10 single point (94 atoms, 9 k-points, spin-polarised): 9 s on one H100 GPU.", "Together these used 10 vCPU-hours and 9 s of an H100.", "Its runs, timed or not, include those on the perfect crystal, but not any shared ones behind its element's energy."]}}